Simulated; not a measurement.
{"material": "Fm-3m YB₁₂(110) on Pnma Ni₃B(011)", "family": "joints between two conductors", "design": {"substrate": "Ni3B", "film": "YB12", "fit": 1}, "method": "One abrupt interface between two stoichiometric slabs in vacuum, at 0 K, with the film strained to the substrate. Indices are on the axes of each space group's standard setting. Each crystal was relaxed beforehand in r²SCAN+rVV10 in VASP. The learned potential PET-MAD ranked its faces and endings, and with D3 chose the arrangement, and but for magnetic metals and some other magnets set the film's thinning and inner displacements and each slab's far face, which DFT holds as they are. r²SCAN+rVV10 in our DFT code (PAW, 480 eV, dipole correction) relaxed up to 6 Å on each side of the interface, and the same atoms of each slab alone, for up to three pairs of endings. The values are those of the pair with the highest work of separation less the cost of its two cuts, which is the potential's less what the bare slabs gain in DFT.", "check_against_measurements": {"summary": "The works were compared with published values for 30 pairs. The 6 pairs of solid elements, whose values rest on estimated surface energies, were 0.27 J/m² off (root mean square), but the 24 of a metal on a carbide, nitride or boride, mostly measured as liquid drops and then raised by 28% (the median by which the solid metals' calculated surface energies exceed their liquids' measured surface tensions), were 1.3 J/m² too high on average, and their differences hardly beat predicting none (1.15 against 1.26 J/m²). The work functions of 41 faces, nearly all of elements, were 0.31 eV off, and 0.11 eV too low on average. Works between other compounds, and the distance, are unchecked. About a fifth of the library was added after this comparison: most of its magnets, ordered alloys and semimetals, every crystal of over 24 atoms, and those with Pr, Nd or a noble gas.", "properties": {"work of separation": {"bar": "missed, with an error in a change of 1.18 J/m², against a bar of 0.45 and 1.44 for predicting no change", "least_change_taken_as_resolved": "1.45 J/m²"}, "contact potential": {"bar": "missed, with an error in a change of 0.41 eV, against a bar of 0.30 and 0.82 for predicting no change", "least_change_taken_as_resolved": "0.45 eV"}}}, "warnings": ["Nothing tests how far the two crystals would react in time, or whether this interface could be grown. Other faces, endings or oxygen contents can give very different values."], "substrate": {"formula": "Ni3B", "space_group": "Pnma", "lattice_lengths_A": [5.139, 6.54, 4.328], "face": "(011)", "cells_in_the_ending": 1, "outer_planes_before_relaxing": "Ni, Ni at 0.9 Å, Ni₂ at 1.2 Å, B₂ at 1.6 Å (the cut goes through a plane of Ni₂, and leaves it partly filled, with Ni)", "on_the_relaxed_bare_face": "each element's outermost atom lies at a depth of 0.0 Å for Ni and 1.3 Å for B", "bare_work_function_eV": 4.59}, "film": {"formula": "YB12", "space_group": "Fm-3m", "lattice_lengths_A": [7.488, 7.488, 7.488], "face": "(110)", "cells_in_the_ending": 1, "outer_planes_before_relaxing": "B₂, B₃ at 0.9 Å, YB₂ at 1.8 Å, B₅ at 2.6 Å (the cut goes through a plane of B₅, and leaves it partly filled, with B₂)", "on_the_relaxed_bare_face": "each element's outermost atom lies at a depth of 0.0 Å for B and 1.3 Å for Y", "note": "The lattice lengths are the unstrained crystal's, and the bare levels the strained film's.", "bare_work_function_eV": 5.28}, "fit": "1 cell of YB₁₂(110) on 1 of Ni₃B(011), with [1-10] along [100], in 40.3 Å² and 116 atoms; the film is strained by +4.7% and −2.9% in the plane and −0.9% along its normal", "values": {"work_of_separation_J_per_m2": 5.31, "shortest_distance_across_A": 1.99, "contact_potential_eV": 0.69}, "standard_errors": {}, "definitions": {"work_of_separation_J_per_m2": "The energy to part the interface into two relaxed slabs, with the film still strained.", "shortest_distance_across_A": "The shortest distance between an atom of the substrate and one of the film.", "contact_potential_eV": "The film's work function less the substrate's, on the bare faces that join."}, "search": ["the learned potential PET-MAD, with D3's dispersion, relaxed 96 placings of 9 pairs of endings, and has a work of separation of 5.41 J/m² for this one", "Ni₃B ends, before relaxing and in one cell of its face, in Ni, Ni at 0.9 Å, Ni₂ at 1.2 Å, B₂ at 1.6 Å (the cut goes through a plane of Ni₂, and leaves it partly filled, with Ni)", "YB₁₂ ends, before relaxing and in one cell of its face, in B₂, B₃ at 0.9 Å, YB₂ at 1.8 Å, B₅ at 2.6 Å (the cut goes through a plane of B₅, and leaves it partly filled, with B₂)"], "other_endings": ["in the same DFT with Ni₃B ending in Ni₂, Ni₂ at 0.3 Å, B₂ at 0.7 Å, Ni₂ at 1.0 Å and YB₁₂ ending in B₅, B₅ at 0.9 Å, YB₂ at 1.8 Å, B₅ at 2.7 Å, which ranks 0.56 J/m² behind: contact potential +0.46 eV and work of separation 4.35 J/m², with a bare work function of 4.89 eV for Ni₃B, a bare work function of 5.35 eV for YB₁₂ and B–B nearest across (its joined cell's furthest atom, of Ni, moved 0.90 Å)", "in the same DFT with YB₁₂ ending in B₅, B₅ at 0.9 Å, YB₂ at 1.8 Å, B₅ at 2.7 Å, which ranks 0.90 J/m² behind: contact potential +0.76 eV and work of separation 4.28 J/m², with a bare work function of 5.35 eV for YB₁₂ and B–B nearest across (its joined cell's furthest atom, of B, moved 0.41 Å)"], "bonding": "shortest distance across 1.99 Å (B–Ni, the film's atom first); contacts within 1.17 times their covalent radii and 0.7 Å of both atoms' shortest: B–Ni 57.1 per nm² at 1.99–2.43 Å", "structure": {"cell_A": [[5.139, 0.0, 0.0], [0.0, 7.842, 0.0], [0.0, 0.0, 38.4]], "symbols": "Ni Ni Ni Ni B B Ni Ni Ni Ni B B Ni Ni Ni Ni Ni Ni Ni Ni B B Ni Ni Ni Ni B B Ni Ni Ni Ni Ni Ni Ni Ni B B Ni Ni Ni Ni B B Ni Ni Ni Ni Ni Ni Ni Ni B B Ni Ni Ni Ni B B Ni Ni Ni Ni B B B B B Y B B B B B B B B B B B B Y B B B B B B B B B B B B Y B B B B B B B B B B B B Y B B B B B B B", "substrate_atoms": 64, "positions_from_the_learned_potential_A": [[4.8, 5.2, 6.58], [2.49, 5.69, 7.38], [4.26, 7.34, 7.6], [3.44, 3.45, 7.59], [2.06, 2.16, 8.09], [0.66, 6.14, 7.91], [1.67, 0.06, 8.22], [0.97, 3.81, 8.09], [3.6, 1.36, 8.9], [4.29, 5.26, 8.95], [3.17, 7.0, 9.21], [4.55, 3.15, 9.24], [0.86, 1.85, 9.57], [1.63, 5.74, 9.62], [5.01, 7.46, 9.95], [2.69, 3.51, 9.94], [0.14, 4.1, 10.83], [2.43, 0.2, 10.79], [4.21, 1.91, 11.17], [3.5, 5.83, 11.15], [1.97, 4.57, 11.49], [0.61, 0.65, 11.49], [1.64, 2.35, 11.84], [0.93, 6.28, 11.85], [3.5, 3.77, 12.51], [4.21, 7.69, 12.51], [3.17, 1.56, 12.86], [4.53, 5.48, 12.86], [0.93, 4.23, 13.2], [1.64, 0.31, 13.2], [5.0, 2.01, 13.55], [2.71, 5.93, 13.55], [0.14, 6.51, 14.41], [2.43, 2.58, 14.41], [4.21, 4.29, 14.76], [3.5, 0.37, 14.76], [1.96, 6.96, 15.11], [0.6, 3.04, 15.11], [1.64, 4.75, 15.45], [0.93, 0.83, 15.45], [3.52, 6.17, 16.12], [4.18, 2.25, 16.15], [3.17, 3.96, 16.48], [4.53, 0.06, 16.49], [0.89, 6.59, 16.76], [1.67, 2.69, 16.81], [5.0, 4.36, 17.12], [2.71, 0.47, 17.15], [0.03, 1.15, 18.06], [2.5, 5.07, 18.01], [4.3, 6.74, 18.44], [3.4, 2.88, 18.53], [1.87, 1.53, 18.63], [0.64, 5.38, 18.57], [1.53, 7.22, 18.97], [0.9, 3.24, 19.05], [3.32, 0.8, 19.88], [4.4, 4.85, 20.08], [3.08, 6.35, 19.84], [4.52, 2.67, 20.1], [0.67, 1.11, 20.54], [1.78, 5.0, 20.3], [3.03, 2.77, 21.43], [0.42, 3.4, 21.7], [2.12, 3.35, 31.65], [3.74, 3.49, 31.82], [1.11, 4.49, 31.07], [4.64, 4.73, 31.33], [3.09, 2.15, 31.22], [0.5, 1.84, 30.39], [2.13, 5.74, 30.11], [3.93, 5.78, 30.18], [3.1, 1.79, 29.54], [4.79, 7.1, 29.51], [1.48, 4.32, 29.37], [4.91, 4.28, 29.55], [1.33, 7.14, 29.56], [3.96, 0.51, 28.66], [2.31, 3.09, 28.56], [4.06, 3.03, 28.68], [2.18, 0.54, 28.72], [0.57, 5.69, 28.68], [3.13, 5.72, 27.74], [4.84, 1.78, 27.69], [1.4, 1.79, 27.69], [0.56, 5.72, 26.9], [2.22, 3.1, 26.82], [4.01, 0.44, 26.87], [2.27, 0.42, 26.93], [3.96, 3.15, 26.92], [1.39, 4.35, 25.99], [4.84, 7.05, 26.02], [1.45, 7.02, 26.09], [4.78, 4.4, 26.08], [3.15, 1.79, 26.03], [0.56, 1.8, 25.13], [2.26, 5.71, 25.18], [3.97, 5.71, 25.18], [3.15, 1.79, 24.27], [4.78, 7.01, 24.27], [1.45, 4.43, 24.22], [4.82, 4.39, 24.31], [1.39, 7.05, 24.33], [3.97, 0.4, 23.42], [2.29, 3.19, 23.35], [3.98, 3.18, 23.37], [2.22, 0.45, 23.5], [0.51, 5.71, 23.41], [3.11, 5.78, 22.62], [4.81, 1.74, 22.61], [1.46, 1.77, 22.56], [0.48, 5.71, 21.67], [4.11, 0.46, 21.67], [2.27, 0.46, 21.73], [4.79, 7.02, 20.63], [1.47, 6.99, 20.95]], "relaxed_positions_A": [[4.8, 5.2, 6.58], [2.49, 5.69, 7.38], [4.26, 7.34, 7.6], [3.44, 3.45, 7.59], [2.06, 2.16, 8.09], [0.66, 6.14, 7.91], [1.67, 0.06, 8.22], [0.97, 3.81, 8.09], [3.6, 1.36, 8.9], [4.29, 5.26, 8.95], [3.17, 7.0, 9.21], [4.55, 3.15, 9.24], [0.86, 1.85, 9.57], [1.63, 5.74, 9.62], [5.01, 7.46, 9.95], [2.69, 3.51, 9.94], [0.14, 4.1, 10.83], [2.43, 0.2, 10.79], [4.21, 1.91, 11.17], [3.5, 5.83, 11.15], [1.97, 4.57, 11.49], [0.61, 0.65, 11.49], [1.64, 2.35, 11.84], [0.93, 6.28, 11.85], [3.5, 3.77, 12.51], [4.21, 7.69, 12.51], [3.17, 1.56, 12.86], [4.53, 5.48, 12.86], [0.93, 4.23, 13.2], [1.64, 0.31, 13.2], [5.0, 2.01, 13.55], [2.71, 5.93, 13.55], [0.14, 6.51, 14.41], [2.43, 2.58, 14.41], [4.21, 4.29, 14.76], [3.5, 0.37, 14.76], [1.96, 6.96, 15.11], [0.6, 3.04, 15.11], [1.64, 4.75, 15.45], [0.93, 0.83, 15.45], [3.52, 6.18, 16.12], [4.19, 2.25, 16.15], [3.17, 3.96, 16.48], [4.53, 0.06, 16.5], [0.89, 6.59, 16.76], [1.66, 2.68, 16.81], [5.0, 4.36, 17.12], [2.69, 0.48, 17.15], [0.02, 1.15, 18.07], [2.5, 5.07, 18.02], [4.29, 6.75, 18.44], [3.4, 2.89, 18.53], [1.89, 1.54, 18.64], [0.62, 5.38, 18.6], [1.53, 7.22, 18.97], [0.89, 3.24, 19.05], [3.34, 0.78, 19.87], [4.36, 4.84, 20.06], [3.07, 6.35, 19.85], [4.51, 2.66, 20.1], [0.69, 1.1, 20.55], [1.79, 4.97, 20.31], [3.0, 2.78, 21.41], [0.41, 3.41, 21.66], [2.13, 3.35, 31.69], [3.75, 3.49, 31.86], [1.12, 4.49, 31.11], [4.65, 4.73, 31.37], [3.1, 2.16, 31.26], [0.51, 1.85, 30.43], [2.13, 5.74, 30.15], [3.94, 5.78, 30.22], [3.11, 1.79, 29.58], [4.79, 7.1, 29.55], [1.48, 4.32, 29.41], [4.92, 4.28, 29.59], [1.34, 7.14, 29.6], [3.97, 0.51, 28.7], [2.32, 3.09, 28.6], [4.07, 3.03, 28.72], [2.19, 0.54, 28.76], [0.58, 5.69, 28.72], [3.14, 5.72, 27.78], [4.85, 1.78, 27.73], [1.41, 1.79, 27.73], [0.56, 5.72, 26.94], [2.23, 3.1, 26.86], [4.02, 0.44, 26.92], [2.28, 0.42, 26.97], [3.97, 3.15, 26.96], [1.4, 4.36, 26.02], [4.85, 7.05, 26.05], [1.46, 7.0, 26.13], [4.79, 4.41, 26.11], [3.15, 1.78, 26.06], [0.56, 1.82, 25.11], [2.28, 5.71, 25.2], [3.97, 5.71, 25.19], [3.14, 1.79, 24.31], [4.79, 7.01, 24.29], [1.46, 4.43, 24.24], [4.84, 4.37, 24.33], [1.4, 7.04, 24.36], [3.97, 0.41, 23.43], [2.3, 3.18, 23.38], [4.0, 3.16, 23.4], [2.22, 0.45, 23.52], [0.52, 5.7, 23.43], [3.13, 5.79, 22.62], [4.85, 1.73, 22.58], [1.46, 1.78, 22.56], [0.48, 5.69, 21.68], [4.14, 0.44, 21.67], [2.29, 0.44, 21.76], [4.82, 6.98, 20.65], [1.49, 6.97, 20.96]], "largest_force_eV_per_A": 0.017}, "run_times": ["structure search with the learned potential PET-MAD and D3 (116 atoms): 579 s on 16 vCPUs (AMD EPYC).", "r²SCAN+rVV10 relaxation of a slab in our DFT code, 7 runs (52 to 116 atoms): 52 to 417 s each on 16 vCPUs (Intel Xeon).", "r²SCAN+rVV10 single point of a slab in our DFT code, 7 runs (52 to 116 atoms): 22 to 313 s each on 16 vCPUs (Intel Xeon)."]}